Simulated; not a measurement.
{"material": "Fe₃Si on AlGaN₂(000-1)", "family": "contacts to nitride semiconductors", "design": {"semiconductor": "AlGaN2", "face": "(000-1)", "contact": "Fe3Si"}, "name": "Fe₃Si on AlGaN₂(000-1)", "semiconductor": "AlGaN2", "semiconductor_face": "(000-1)", "contact": "Fe3Si", "contact_structure": "D0₃", "contact_space_group": "Fm-3m", "spin": "parallel moments", "terminating_element": null, "segregated_element": null, "method": "Periodic cells of alternating semiconductor and contact, each with two interfaces and its own orientation of the contact, which takes the strain. The learned potential PET-MAD chose each cell's endings and arrangement. Our DFT code then relaxed all but the semiconductor's middle in r²SCAN (PAW, 480 eV). A barrier joins r²SCAN's Fermi level to the bulk's HSE06 band edges through the electrostatic potential in that middle, with spin–orbit coupling in the valence edge. It is the named face's, and the interface energy is the mean of that face's and the opposite one's. The interface energy is against the bulk semiconductor and the strained contact, whose strain energy is the learned potential's, at the chemical potentials given, which are in the middle of any range that is left free, and against the pure element for any added atoms. That with no reservoir has each cell at the potentials that favour it least, of those that the two crystals allow with the difference between the two mixed elements held as given. A relaxation has settled once its forces are under 0.12 eV/Å and the next step promises under 0.03 eV, or once they are under 0.35 eV/Å and two steps have gained under 0.03 eV.", "check_against_measurements": {"summary": "This method failed its comparison with measurements on such contacts. Against published electron barriers of 13 contacts on GaN and AlN, it was 1.16 eV off (root mean square), though studies of n-type and p-type layers differ by more than that among themselves. Within one study, the difference between two contacts was 1.00 eV off, which is worse than the 0.42 eV of predicting none. AlGaN₂, BN, most compounds and interface energies are unchecked. That comparison came before the search was made to favour stoichiometric faces, and a rerun of most of its cases was still worse than predicting none. The calculated gaps of GaN and AlN are 3.15 and 5.61 eV, against a measured 3.43 (Liu et al., MRS Proceedings) and 6.02 (Physical Review B 82, 075208, 2010). So these values are this method's, and aren't known to be a real contact's.", "properties": {}}, "notes": ["with one cell, the barrier is that of the arrangement found, and another search could give a different one", "across this face the ordered alloy is a stack of pure planes, and each face is tried with only three of its four endings, so which parent compound's layer the contact meets, and a surplus of up to a plane, needn't be a preference", "on this polar face the barrier is rough, as the potential's slope in the semiconductor's middle is followed in a straight line to the face", "every interface is clean and at 0 K; the search lets the outer 3 to 4 Å of each crystal mix, which for a reactive metal can take up most or all of the contact, as that may be only 11 Å thick", "the search is short and can miss the lowest arrangement, and the barriers have no image lowering or band bending", "the k-mesh is shifted to leave out the zone's centre, so states at a band's very edge aren't sampled; a negative barrier means that the Fermi level lies in the band, and its size is rough", "VASP supplied the band edges' small steps from the k-mesh to the true extrema, and the spin–orbit shift", "the two mixed elements' chemical potentials differ as the energies of formation of AlN and GaN do, or as nearly as the contact allows", "in choosing the cells, any more or less N than a stoichiometric face has was priced at whichever end of the semiconductor's range of chemical potentials favours it least", "the learned potential has no spin; in r²SCAN the moments were set parallel and no other order was tried, though the real crystal may be antiferromagnetic or nonmagnetic", "AlGaN₂ is an ordered crystal, which stands for the alloy with equal parts", "the search could add or remove outer atoms, so the element that meets the contact needn't be the one that usually ends this face"], "caution": "Some of these results are doubtful; see the notes after them.", "electron_barrier_eV": 1.67, "hole_barrier_eV": 2.51, "hse06_band_gap_eV": 4.18, "interface_energy_J_per_m2": 1.96, "interface_energy_with_no_reservoir_J_per_m2": 2.17, "values_are": "means over the cells", "cells_without_a_result": 0, "barrier_standard_error_eV": 0.27, "barrier_standard_error_is": "from the 0.27 eV by which such a contact's cells usually scatter", "chemical_potentials_against_the_elements_eV": {"Al": -2.6, "Ga": -0.65, "N": -0.65, "Fe": -0.14, "Si": -0.41}, "cells": [{"contact_face": "(110)", "contact_strains_percent": [5.5, -3.1], "area_angstrom2": 68.5, "formula": "Al32Fe59Ga32N66Si21", "electron_barrier_eV": 1.67, "hole_barrier_eV": 2.51, "interface_energy_J_per_m2": 1.96, "rough_electron_barrier_at_the_opposite_face_eV": 2.08, "k_mesh": [6, 2, 1], "largest_force_eV_per_angstrom": 1.21, "relaxation_settled": false, "thickest_mixed_layer_angstrom": 0.0, "contact_atoms": 80, "contact_atoms_over_3.6_angstrom_from_the_semiconductors": 56, "structure_from_the_learned_potential": {"lattice_angstrom": [[4.718, 2.724, 0.0], [-6.291, 10.896, 0.0], [3.25, -3.406, 34.001]], "species": ["Fe", "Si", "Fe", "Fe", "Si", "Si", "Fe", "Fe", "Fe", "Fe", "Fe", "Fe", "Fe", "Fe", "Fe", "Fe", "Si", "Fe", "Fe", "Fe", "Si", "Si", "Fe", "Fe", "N", "N", "Ga", "Ga", "Ga", "Ga", "Ga", "Ga", "Ga", "Ga", "N", "N", "N", "N", "N", "N", "N", "N", "Al", "Al", "Al", "Al", "Al", "Al", "Al", "Al", "N", "N", "N", "N", "N", "N", "N", "N", "Ga", "Ga", "Ga", "Ga", "Ga", "Ga", "Ga", "Ga", "N", "N", "N", "N", "N", "N", "N", "N", "Al", "Al", "Al", "Al", "Al", "Al", "Al", "Al", "N", "N", "N", "N", "N", "N", "N", "N", "Ga", "Ga", "Ga", "Ga", "Ga", "Ga", "Ga", "Ga", "N", "N", "N", "N", "N", "N", "N", "N", "Al", "Al", "Al", "Al", "Al", "Al", "Al", "Al", "N", "N", "N", "N", "N", "N", "N", "N", "Ga", "Ga", "Ga", "Ga", "Ga", "Ga", "Ga", "Ga", "N", "N", "N", "N", "N", "N", "N", "N", "Al", "Al", "Al", "Al", "Al", "Al", "Al", "Al", "N", "N", "N", "N", "N", "N", "N", "N", "Si", "Si", "Fe", "Fe", "Fe", "Si", "Fe", "Fe", "Fe", "Fe", "Si", "Fe", "Si", "Si", "Fe", "Fe", "Fe", "Fe", "Fe", "Fe", "Si", "Si", "Si", "Fe", "Fe", "Fe", "Fe", "Fe", "Fe", "Fe", "Fe", "Fe", "Si", "Si", "Si", "Fe", "Fe", "Fe", "Fe", "Fe", "Fe", "Fe", "Fe", "Fe", "Si", "Si", "Si", "Fe", "Fe", "Fe", "Fe", "Fe", "Fe", "Fe", "Fe", "Fe"], "cartesian_positions_angstrom": [[2.815, 3.351, -12.486], [0.62, 1.99, -12.446], [0.754, 7.06, -12.438], [-1.167, 10.706, -12.292], [-1.562, 5.607, -12.402], [-3.777, 9.147, -12.335], [-1.789, 3.132, -12.397], [0.692, 4.613, -12.397], [-3.511, 11.631, -12.353], [-1.477, 8.126, -12.329], [-5.926, 10.425, -12.388], [-3.776, 6.763, -12.224], [-0.391, 3.662, -10.662], [-2.468, 9.657, -10.552], [-0.347, 6.106, -10.53], [-2.617, 4.812, -10.501], [-2.136, 12.067, -10.526], [-0.42, 1.042, -10.568], [-4.744, 8.15, -10.216], [1.886, 2.247, -10.484], [-0.168, 8.495, -10.459], [1.85, 5.2, -10.48], [-4.608, 10.568, -10.408], [-2.451, 7.316, -10.344], [2.617, 3.838, -9.674], [0.271, 2.473, -9.582], [-3.112, 9.078, -8.114], [-1.576, 6.334, -8.109], [-4.71, 11.805, -8.007], [3.084, 3.647, -7.812], [0.0, 3.54, -7.851], [1.556, 6.386, -7.98], [-1.544, 11.815, -7.945], [0.004, 9.127, -7.916], [-0.008, 5.417, -7.344], [-4.679, 8.214, -7.296], [-1.558, 8.163, -7.325], [-3.123, 10.887, -7.323], [-0.008, 0.016, -7.296], [-3.145, 5.466, -7.305], [-1.625, 2.75, -7.224], [1.575, 2.668, -7.17], [0.015, 10.907, -5.38], [-3.137, 10.886, -5.402], [1.576, 8.177, -5.39], [-1.573, 8.168, -5.411], [3.126, 5.46, -5.342], [-0.01, 5.451, -5.402], [0.006, 0.002, -5.377], [1.573, 2.701, -5.317], [-1.569, 11.803, -4.826], [-4.709, 11.778, -4.797], [-0.0, 9.084, -4.832], [-3.135, 9.078, -4.819], [1.55, 6.364, -4.811], [-1.573, 6.356, -4.825], [3.15, 3.634, -4.8], [-0.006, 3.639, -4.805], [-1.573, 11.804, -2.846], [-4.718, 11.804, -2.846], [0.0, 9.08, -2.846], [-3.145, 9.08, -2.846], [1.573, 6.356, -2.846], [-1.573, 6.356, -2.846], [3.145, 3.632, -2.846], [0.0, 3.632, -2.846], [0.0, 10.896, -2.178], [-3.145, 10.896, -2.178], [1.573, 8.172, -2.178], [-1.573, 8.172, -2.178], [3.145, 5.448, -2.178], [0.0, 5.448, -2.178], [0.0, 0.0, -2.178], [1.573, 2.724, -2.178], [0.0, 10.896, -0.286], [-3.145, 10.896, -0.286], [1.573, 8.172, -0.286], [-1.573, 8.172, -0.286], [3.145, 5.448, -0.286], [0.0, 5.448, -0.286], [0.0, 0.0, -0.286], [1.573, 2.724, -0.286], [-1.573, 11.804, 0.286], [-4.718, 11.804, 0.286], [0.0, 9.08, 0.286], [-3.145, 9.08, 0.286], [1.573, 6.356, 0.286], [-1.573, 6.356, 0.286], [3.145, 3.632, 0.286], [0.0, 3.632, 0.286], [-1.573, 11.804, 2.252], [-4.718, 11.804, 2.252], [0.0, 9.08, 2.252], [-3.145, 9.08, 2.252], [1.573, 6.356, 2.252], [-1.573, 6.356, 2.252], [3.145, 3.632, 2.252], [0.0, 3.632, 2.252], [0.0, 10.896, 2.919], [-3.145, 10.896, 2.919], [1.573, 8.172, 2.919], [-1.573, 8.172, 2.919], [3.145, 5.448, 2.919], [0.0, 5.448, 2.919], [0.0, 0.0, 2.919], [1.573, 2.724, 2.919], [0.001, 10.902, 4.813], [-3.146, 10.896, 4.814], [1.572, 8.177, 4.804], [-1.578, 8.178, 4.806], [3.15, 5.445, 4.804], [-0.0, 5.447, 4.801], [0.005, -0.003, 4.813], [1.576, 2.716, 4.806], [-1.576, 11.801, 5.412], [-4.715, 11.798, 5.419], [-0.007, 9.086, 5.385], [-3.148, 9.086, 5.419], [1.574, 6.356, 5.361], [-1.573, 6.364, 5.377], [3.148, 3.622, 5.386], [0.008, 3.627, 5.377], [1.567, 6.353, 7.302], [3.143, 3.621, 7.332], [-0.012, 9.084, 7.332], [0.012, 3.628, 7.327], [-1.571, 6.37, 7.326], [-1.584, 11.799, 7.369], [-4.708, 11.802, 7.387], [-3.144, 9.092, 7.386], [3.145, 5.444, 7.957], [-0.003, 5.448, 7.97], [1.567, 8.175, 7.955], [4.71, 2.72, 8.048], [1.581, 2.727, 8.05], [-0.009, 10.893, 8.047], [-1.568, 8.18, 8.049], [-3.138, 10.902, 8.116], [-1.595, 2.772, 9.816], [-3.116, 5.404, 9.814], [-0.002, 5.446, 9.855], [-0.007, 0.028, 9.914], [-4.699, 8.152, 9.913], [1.544, 2.751, 9.943], [-1.565, 8.134, 9.942], [-3.152, 10.894, 10.029], [1.552, 6.343, 10.364], [-0.033, 3.649, 10.41], [-1.576, 6.318, 10.408], [3.129, 3.687, 10.492], [0.039, 9.036, 10.489], [1.553, 0.936, 10.529], [-3.133, 9.051, 10.526], [-1.534, 11.826, 10.583], [3.35, 4.216, 12.186], [0.607, 8.976, 12.18], [-1.745, 5.756, 12.222], [-0.595, 3.784, 12.231], [1.522, 6.317, 12.306], [-1.055, 12.107, 12.303], [-3.425, 8.612, 12.328], [1.024, 0.908, 12.333], [4.2, 2.862, 13.802], [-0.142, 10.378, 13.799], [-0.04, 5.421, 13.94], [-2.148, 4.205, 14.155], [2.084, 1.772, 14.089], [-2.143, 9.09, 14.082], [0.117, 7.831, 14.072], [-2.527, 6.76, 13.999], [-0.128, 2.6, 14.013], [2.125, 4.348, 14.084], [-4.466, 10.13, 14.103], [-2.121, 11.487, 14.221], [3.27, 4.904, 15.952], [1.171, 8.542, 15.939], [-0.914, 12.182, 15.986], [3.132, 2.462, 15.988], [1.001, 6.02, 15.932], [-1.021, 9.652, 15.976], [-1.269, 7.103, 15.788], [-3.333, 10.78, 15.939], [0.807, 3.513, 15.797], [-1.274, 4.707, 16.047], [-3.471, 8.328, 15.913], [0.766, 0.996, 15.919], [-0.077, 5.406, 17.889], [-2.263, 8.975, 17.773], [1.912, 1.744, 17.782], [-0.273, 2.896, 17.823], [-2.341, 6.485, 17.823], [-4.474, 10.134, 17.859], [0.136, 10.343, 17.844], [4.317, 3.107, 17.861], [2.207, 6.721, 17.845], [-0.02, 7.844, 17.811], [-2.144, 11.466, 17.815], [2.061, 4.234, 17.843], [1.196, 8.481, 19.734], [-0.92, 12.096, 19.678], [3.268, 4.903, 19.743], [1.035, 6.055, 19.781], [-1.026, 9.557, 19.624], [3.148, 2.356, 19.638], [-3.26, 10.776, 19.864], [0.928, 3.475, 19.846], [-1.239, 7.108, 19.809], [-3.388, 8.267, 19.652], [0.814, 1.005, 19.661], [-1.28, 4.595, 19.676]]}, "structure_relaxed_in_r2scan": {"lattice_angstrom": [[4.718, 2.724, 0.0], [-6.291, 10.896, 0.0], [3.282, -3.596, 34.561]], "species": ["Fe", "Si", "Fe", "Fe", "Si", "Si", "Fe", "Fe", "Fe", "Fe", "Fe", "Fe", "Fe", "Fe", "Fe", "Fe", "Si", "Fe", "Fe", "Fe", "Si", "Si", "Fe", "Fe", "N", "N", "Ga", "Ga", "Ga", "Ga", "Ga", "Ga", "Ga", "Ga", "N", "N", "N", "N", "N", "N", "N", "N", "Al", "Al", "Al", "Al", "Al", "Al", "Al", "Al", "N", "N", "N", "N", "N", "N", "N", "N", "Ga", "Ga", "Ga", "Ga", "Ga", "Ga", "Ga", "Ga", "N", "N", "N", "N", "N", "N", "N", "N", "Al", "Al", "Al", "Al", "Al", "Al", "Al", "Al", "N", "N", "N", "N", "N", "N", "N", "N", "Ga", "Ga", "Ga", "Ga", "Ga", "Ga", "Ga", "Ga", "N", "N", "N", "N", "N", "N", "N", "N", "Al", "Al", "Al", "Al", "Al", "Al", "Al", "Al", "N", "N", "N", "N", "N", "N", "N", "N", "Ga", "Ga", "Ga", "Ga", "Ga", "Ga", "Ga", "Ga", "N", "N", "N", "N", "N", "N", "N", "N", "Al", "Al", "Al", "Al", "Al", "Al", "Al", "Al", "N", "N", "N", "N", "N", "N", "N", "N", "Si", "Si", "Fe", "Fe", "Fe", "Si", "Fe", "Fe", "Fe", "Fe", "Si", "Fe", "Si", "Si", "Fe", "Fe", "Fe", "Fe", "Fe", "Fe", "Si", "Si", "Si", "Fe", "Fe", "Fe", "Fe", "Fe", "Fe", "Fe", "Fe", "Fe", "Si", "Si", "Si", "Fe", "Fe", "Fe", "Fe", "Fe", "Fe", "Fe", "Fe", "Fe", "Si", "Si", "Si", "Fe", "Fe", "Fe", "Fe", "Fe", "Fe", "Fe", "Fe", "Fe"], "cartesian_positions_angstrom": [[2.912, 3.285, -12.578], [0.638, 1.997, -12.566], [0.84, 7.008, -12.474], [-1.166, 10.64, -12.457], [-1.514, 5.588, -12.465], [-3.658, 9.189, -12.424], [-1.668, 3.058, -12.533], [0.758, 4.525, -12.524], [-3.435, 11.651, -12.461], [-1.4, 8.103, -12.428], [-5.84, 10.401, -12.481], [-3.726, 6.721, -12.371], [-0.417, 3.756, -10.707], [-2.333, 9.706, -10.521], [-0.254, 6.156, -10.451], [-2.61, 4.799, -10.435], [-2.116, 12.139, -10.552], [-0.419, 1.092, -10.609], [-4.689, 8.262, -10.284], [1.906, 2.307, -10.492], [-0.12, 8.562, -10.476], [1.924, 5.159, -10.582], [-4.517, 10.712, -10.48], [-2.44, 7.287, -10.43], [2.648, 3.854, -9.662], [0.275, 2.532, -9.594], [-3.14, 9.081, -8.108], [-1.575, 6.325, -8.094], [-4.697, 11.828, -7.992], [3.091, 3.668, -7.802], [0.011, 3.537, -7.857], [1.559, 6.388, -7.998], [-1.572, 11.813, -7.98], [-0.017, 9.099, -7.939], [0.006, 5.41, -7.334], [-4.711, 8.198, -7.304], [-1.584, 8.15, -7.318], [-3.133, 10.884, -7.301], [-0.003, 0.022, -7.31], [-3.154, 5.466, -7.29], [-1.619, 2.766, -7.215], [1.587, 2.683, -7.158], [0.002, 10.897, -5.395], [-3.132, 10.883, -5.4], [1.574, 8.177, -5.392], [-1.584, 8.17, -5.417], [3.131, 5.469, -5.342], [-0.008, 5.455, -5.407], [0.005, 0.007, -5.389], [1.573, 2.7, -5.312], [-1.567, 11.813, -4.82], [-4.707, 11.774, -4.792], [-0.005, 9.078, -4.823], [-3.151, 9.074, -4.812], [1.553, 6.363, -4.802], [-1.575, 6.36, -4.817], [3.147, 3.639, -4.795], [0.0, 3.646, -4.795], [-1.573, 11.804, -2.846], [-4.718, 11.804, -2.846], [0.0, 9.08, -2.846], [-3.145, 9.08, -2.846], [1.573, 6.356, -2.846], [-1.573, 6.356, -2.846], [3.145, 3.632, -2.846], [0.0, 3.632, -2.846], [0.0, 10.896, -2.178], [-3.145, 10.896, -2.178], [1.573, 8.172, -2.178], [-1.573, 8.172, -2.178], [3.145, 5.448, -2.178], [0.0, 5.448, -2.178], [0.0, 0.0, -2.178], [1.573, 2.724, -2.178], [0.0, 10.896, -0.286], [-3.145, 10.896, -0.286], [1.573, 8.172, -0.286], [-1.573, 8.172, -0.286], [3.145, 5.448, -0.286], [0.0, 5.448, -0.286], [0.0, 0.0, -0.286], [1.573, 2.724, -0.286], [-1.573, 11.804, 0.286], [-4.718, 11.804, 0.286], [0.0, 9.08, 0.286], [-3.145, 9.08, 0.286], [1.573, 6.356, 0.286], [-1.573, 6.356, 0.286], [3.145, 3.632, 0.286], [0.0, 3.632, 0.286], [-1.573, 11.804, 2.252], [-4.718, 11.804, 2.252], [0.0, 9.08, 2.252], [-3.145, 9.08, 2.252], [1.573, 6.356, 2.252], [-1.573, 6.356, 2.252], [3.145, 3.632, 2.252], [0.0, 3.632, 2.252], [0.0, 10.896, 2.919], [-3.145, 10.896, 2.919], [1.573, 8.172, 2.919], [-1.573, 8.172, 2.919], [3.145, 5.448, 2.919], [0.0, 5.448, 2.919], [0.0, 0.0, 2.919], [1.573, 2.724, 2.919], [0.004, 10.902, 4.815], [-3.146, 10.898, 4.818], [1.571, 8.181, 4.804], [-1.579, 8.177, 4.807], [3.149, 5.444, 4.804], [0.004, 5.448, 4.803], [0.006, -0.006, 4.815], [1.577, 2.717, 4.808], [-1.572, 11.799, 5.412], [-4.717, 11.799, 5.416], [-0.009, 9.088, 5.381], [-3.146, 9.089, 5.416], [1.578, 6.362, 5.355], [-1.571, 6.364, 5.369], [3.151, 3.622, 5.38], [0.007, 3.625, 5.368], [1.575, 6.355, 7.298], [3.149, 3.615, 7.331], [-0.012, 9.091, 7.331], [0.017, 3.621, 7.321], [-1.572, 6.374, 7.32], [-1.578, 11.802, 7.375], [-4.703, 11.802, 7.39], [-3.14, 9.094, 7.391], [3.15, 5.436, 7.943], [-0.001, 5.447, 7.928], [1.566, 8.179, 7.94], [4.716, 2.722, 8.049], [1.586, 2.728, 8.038], [-0.004, 10.895, 8.047], [-1.562, 8.18, 8.037], [-3.133, 10.903, 8.099], [-1.593, 2.766, 9.811], [-3.117, 5.405, 9.807], [-0.009, 5.44, 9.809], [0.01, 0.032, 9.93], [-4.688, 8.165, 9.928], [1.555, 2.74, 9.945], [-1.566, 8.148, 9.943], [-3.157, 10.889, 10.025], [1.54, 6.335, 10.311], [-0.025, 3.648, 10.372], [-1.571, 6.324, 10.369], [3.14, 3.688, 10.513], [0.05, 9.047, 10.506], [1.564, 0.936, 10.512], [-3.125, 9.057, 10.507], [-1.542, 11.823, 10.6], [3.395, 4.192, 12.228], [0.615, 9.022, 12.216], [-1.695, 5.807, 12.225], [-0.522, 3.793, 12.234], [1.491, 6.296, 12.276], [-1.131, 12.058, 12.34], [-3.448, 8.675, 12.393], [1.061, 0.853, 12.398], [4.215, 2.888, 14.003], [-0.11, 10.377, 13.985], [-0.115, 5.378, 14.112], [-2.273, 4.128, 14.275], [2.042, 1.797, 14.25], [-2.128, 9.036, 14.238], [0.046, 7.797, 14.076], [-2.513, 6.707, 14.142], [-0.167, 2.638, 14.162], [2.056, 4.3, 14.098], [-4.444, 10.147, 14.118], [-2.222, 11.426, 14.224], [3.251, 4.907, 16.168], [1.169, 8.527, 16.137], [-0.961, 12.153, 16.111], [3.125, 2.408, 16.168], [1.042, 6.042, 16.099], [-1.059, 9.667, 16.149], [-1.202, 7.179, 16.088], [-3.36, 10.765, 16.164], [0.91, 3.521, 16.123], [-1.243, 4.719, 16.231], [-3.482, 8.303, 16.055], [0.73, 1.002, 16.084], [-0.08, 5.392, 18.168], [-2.268, 8.962, 18.029], [1.918, 1.703, 18.063], [-0.269, 2.862, 18.128], [-2.358, 6.488, 18.092], [-4.496, 10.099, 18.123], [0.12, 10.336, 18.068], [4.299, 3.079, 18.098], [2.223, 6.701, 18.121], [0.011, 7.845, 18.109], [-2.132, 11.474, 18.067], [2.109, 4.204, 18.161], [1.164, 8.541, 20.072], [-0.955, 12.111, 20.018], [3.252, 4.927, 20.12], [1.029, 6.062, 20.179], [-1.074, 9.62, 20.021], [3.096, 2.404, 20.076], [-3.289, 10.797, 20.064], [0.895, 3.536, 20.139], [-1.213, 7.176, 20.087], [-3.425, 8.304, 20.057], [0.756, 1.048, 20.088], [-1.31, 4.689, 20.106]]}}], "notes_on_the_results": {"notes": ["the relaxation of cell 1 stopped before it had settled, so those values aren't a fully relaxed interface's", "the search could add or remove atoms at the chemical potentials given, as if from a reservoir, and the interface energy includes what that gained; had the two crystals been their only source, with pure elements left over or the alloy's proportions shifted, the same cells would give 2.17 J/m², or less if those elements reacted in turn"]}, "run_times": ["structure search with the learned potential PET-MAD, 4 runs (143 to 210 atoms): 727 to 963 s each on 16 vCPUs (AMD EPYC, Intel Xeon).", "r²SCAN relaxation in our DFT code (210 atoms): 4,848 s on 16 vCPUs (Intel Xeon).", "r²SCAN single point in our DFT code (210 atoms): 2,684 s on 60 vCPUs (Intel Xeon)."]}